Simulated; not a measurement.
{"film": "amorphous In–Ga–Zn oxide (In:Ga:Zn = 4:1:1)", "defect": "an oxygen vacancy", "method": "Plane-wave PAW DFT in VASP 6.6.1, with the potentials In_d, Ga_d_GW, Zn, O and H, at 450 eV, in a periodic amorphous cell of about 72 metal atoms, made self-consistent at the one k-point (¼, ¼, ¼). Each run begins with a rough one in PBEsol, which in a charged cell gives a BRMIX warning, as it starts from neutral atoms. Every run is a single point at a structure that r²SCAN relaxed in our DFT code, in a cell that a learned potential had quenched. A defect's structure is a minimum from a search about one site. It needn't be the lowest there, nor its charge the stable one. The cell has one defect for about 100 O, and a uniform background cancels any charge. Its O are matched to the perfect film's by the least movement, which also names any vacant site, and a distance from the defect is from the nearest of that site and its H. r²SCAN and LAK are meta-GGAs, and HSE06 is a screened hybrid. A shift is a core electron's binding energy, as XPS sees it, less its element's mean in the perfect cell. An initial-state shift has no hole, and is that of the depth of r²SCAN's 1s level, for the metals too. A shift with the hole comes from the cost in total energy of taking an electron from one atom's O 1s, In 3d, Ga 2p or Zn 2p shell and out of the cell, while the valence electrons relax, without spin, and the atoms and the other core electrons are held. That cost less the 1s level's depth is set against its mean over eight O, or two atoms of that metal, drawn at random from the perfect cell, and the difference is added to the initial-state shift. A defect's cell is aligned with the perfect one on the levels of the half of the atoms that lie furthest from the defect. The atoms described are any hydroxyl's O, the nearest metal to any H on metal and, where electrons are trapped, the nearby metal or pair of metals whose spheres gain most s electrons in r²SCAN. Beside an H, those must also match the metals that hold the electrons in our DFT code. If that leaves no O or no metal, the most changed one is added, which is that within 4 Å whose 1s level the defect moves most, up or down. In, Ga and Zn count as bonded to O within 2.65, 2.35 and 2.5 Å, and to H within 2.45, 2.2 and 2.25, and H to O within 1.3.", "film's_making": "The film is modelled by 7 cubic, periodic and stoichiometric cells of 174 atoms, with no surface and no hydrogen of their own. A learned potential cooled each from a melt, at 10 K/ps from 1,900 to 700 K, at no pressure. 1 more of this film's cells was dropped for beginning to crystallise. r²SCAN relaxed the cells to zero pressure, though a cube keeps a shear stress of about 1 GPa, and aged them: it put a vacancy (neutral, and +2) or a proton at each O, or a hydride beside each metal atom, relaxed, undid that and relaxed again, and kept any form that was over 0.04 eV lower with no O–O or metal–metal bond. A wider search can still find lower ones. A sputtered or ALD film isn't made so, and its structure may differ.", "known_errors": "An initial-state shift can have the wrong sign beside a defect: in our first 450 or so defects, r²SCAN's hole added 0.4 to 1.0 eV at a hydroxyl, and took 0.3 to 1.0 eV from a metal with trapped electrons, 0.2 ± 0.1 from a hydride's metal and 0.1 ± 0.2 from an O beside a vacancy. Beside a charged defect that was alone, with no free carriers, the shifts would be roughly 0.2 eV higher for each positive charge and lower for each negative one, which can be 100% of them, and that isn't added. The few drawn atoms leave the zero of the shifts with a hole unsure by about 0.04 eV, or 8% of a shift of 0.5 eV. In five defects' cells, a cutoff of 600 eV or four k-points moved r²SCAN's shifts by at most 0.01 eV, or 2% of their mean size. Between gases, such shifts were within about 5% of those of PySCF with all electrons, though each metal had only two or three gases. No larger cell was tried, and no second code has repeated a film.", "lab_check": "Against hydroxyls' measured O 1s shifts in eight crystalline hydroxides and oxyhydroxides, r²SCAN's were 14% (0.16 eV) off on average, mostly too small, which passes our bar of 25%. LAK's and HSE06's were 12% off. In amorphous InGaZnO₄, ZnGa₂O₄ and ZnAl₂O₄, seven separations of O 1s from a metal's line, less the same in that metal's own oxide, were 92% (0.23 eV) off in r²SCAN, which misses that bar, though the sources themselves scatter by 0.1 to 0.3 eV. The shifts of metal–metal bonds in GaSe and InSe had the right sign and were 33% too small, but are too few for a test. No shift at a vacancy or a hydride was checked.", "series": "XPS shifts: oxygen vacancies in amorphous In–Ga–Zn oxide (In:Ga:Zn = 4:1:1)", "cell": {"name": "cell 7, site 164", "atoms_with_no_defect": "In48 Ga12 Zn12 O102", "side_Å": 13.24, "film's_density_g/cm³": 6.37}, "charge": "+2", "metals_about_the_vacant_site_in_the_perfect_film": "In2GaZn", "atoms_within_4_Å_of_the_defect_or_described_below,_by_their_numbers_in_this_cell,_xyz_in_Å": "the vacant site: 0.00 0.00 0.00; O 78: 0.44 -0.96 1.69; Zn 60: -0.33 0.84 1.99; Ga 58: 1.94 -1.01 0.69; O 148: -2.00 0.77 1.01; In 37: -2.24 -1.08 0.08; In 8: 1.10 2.08 -0.84; O 97: 2.45 0.50 -0.35; O 89: -1.04 -1.88 -1.43; O 160: 0.97 2.11 1.51; O 92: -0.97 2.76 -1.05; O 147: 2.07 -2.21 -0.73; Ga 50: -2.44 2.06 -0.21; Zn 69: 0.48 -3.19 -1.24; O 103: -1.97 -2.51 1.59; O 153: -3.16 0.81 -1.45; O 127: 1.53 -0.77 -3.33; O 144: 1.30 1.96 -2.93; In 13: -0.72 -1.91 3.23; Ga 49: -1.51 -1.60 -3.17; O 128: -1.20 0.22 3.69; In 28: 3.21 -0.60 -2.14; O 111: -1.06 0.06 -3.85", "about_this_form": ["A wider search in r²SCAN has since found a lower form at this site and charge.", "The perfect film here is a lower form of the cell, to which the search for this defect led, though the drawn atoms are the first form's.", "The film doesn't go back once this defect is undone, so its changes include a lasting rearrangement."], "atoms": [{"line": "O 1s of atom 89", "is": "the most changed O within 4 Å", "neighbours_(and_how_many_O_each_metal_has)": "Ga at 1.83 Å (4 O), Zn at 2.02 Å (4 O), In at 2.09 Å (5 O)", "from_the_defect_Å": 2.58, "in_the_perfect_film": "Ga at 1.81 Å (4 O), Zn at 1.96 Å (4 O), In at 2.11 Å (6 O)", "moved_from_there_Å": 0.32, "initial-state_shift_in_r²SCAN_eV": 0.21, "of_which_the_change_from_the_perfect_film_eV": 0.35, "shift_with_the_hole_eV": {"r²SCAN": 0.4, "LAK": 0.45, "HSE06": 0.41}}, {"line": "Zn 2p of atom 60", "is": "the most changed metal within 4 Å", "neighbours": "O at 1.87, 1.94, 1.98 and 2.01 Å; nearest metal In at 3.05 Å", "from_the_defect_Å": 2.19, "in_the_perfect_film": "O at 1.85, 1.95, 2.03 and 2.05 Å; nearest metal Ga at 2.81 Å", "moved_from_there_Å": 0.18, "initial-state_shift_in_r²SCAN_eV": 0.06, "of_which_the_change_from_the_perfect_film_eV": -0.45, "shift_with_the_hole_eV": {"r²SCAN": -0.08, "LAK": -0.09, "HSE06": -0.08}}], "other_atoms_within_4_Å": {"columns": "the atom (and its neighbours), its distance from the defect in Å, its initial-state shift in r²SCAN, and the change in that from the perfect film, in eV", "rows": ["O 78 (InGaZn, was In2Ga) 1.99 0.01 -0.06", "Ga 58 (4 O) 2.29 -0.09 -0.02", "O 148 (InGaZn, was InGa2Zn) 2.37 0.24 -0.28", "In 37 (5 O, was 6 O) 2.49 0.29 0.23", "In 8 (5 O, was 6 O) 2.50 0.14 0.01", "O 97 (In3Ga) 2.53 0.35 0.09", "O 160 (In3Zn) 2.77 -0.06 0.12", "O 92 (In2Ga) 3.11 0.21 0.10", "O 147 (InGaZn2) 3.11 -0.03 -0.17", "Ga 50 (4 O) 3.20 -0.15 -0.18", "Zn 69 (4 O) 3.46 -0.33 -0.03", "O 103 (In2Ga) 3.57 -0.20 -0.12", "O 153 (In2GaZn) 3.57 0.45 -0.10", "O 127 (InGaZn) 3.75 -0.27 -0.08", "O 144 (InGaZn) 3.76 -0.28 -0.12", "In 13 (6 O) 3.82 0.50 -0.01", "Ga 49 (4 O) 3.86 -0.04 0.09", "O 128 (In2GaZn) 3.89 0.57 -0.07", "In 28 (6 O) 3.90 -0.32 -0.16", "O 111 (Ga2Zn) 4.00 0.29 -0.05"]}, "initial-state_shifts_in_r²SCAN_of_the_cell's_101_O": {"mean_change_from_the_perfect_film_of_the_13_within_4_Å_eV": -0.03, "greatest_eV": {"here": 0.94, "at_the_same_sites_in_the_perfect_film": 0.87}, "number_over_+0.8_eV": {"here": 2, "at_the_same_sites_in_the_perfect_film": 2}}, "rough_addition_to_the_shifts_beside_the_defect_if_it_were_alone,_with_no_background_or_free_carriers,_as_a_point_charge_in_the_film's_calculated_static_permittivity_eV": 0.36, "mean_seconds_for_one_hole_on_16_vCPUs,_with_the_last_two_starting_from_r²SCAN's_orbitals": {"the start in PBEsol": 196, "r²SCAN": 320, "LAK": 389, "HSE06": 2584}, "run_times": ["r²SCAN ground state, with core levels and field gradients, in VASP, 2 runs (173 to 174 atoms): 690 to 695 s each on 16 vCPUs (AMD EPYC, Intel Xeon).", "single points with a core hole in r²SCAN, then LAK, then HSE06, in VASP, 2 runs (173 atoms): 3,292 to 3,689 s each on 16 vCPUs (AMD EPYC).", "LAK ground state, with core levels and field gradients, in VASP (173 atoms): 755 s on 16 vCPUs (AMD EPYC).", "HSE06 ground state, with core levels and field gradients, in VASP (173 atoms): 3,125 s on 16 vCPUs (AMD EPYC)."]}